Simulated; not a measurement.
{"formula": "RbK3Ru2O8", "space_group": "P-3m1", "property": "Bader charges", "method": {"name": "r²SCAN, with Bader's analysis of the density", "program": "our DFT code", "known_error": "In our tests on over 100 crystals, our DFT code's and VASP's mean charges of an element differed by 0.01 e in the median, and by about 0.3 e at most, in perchlorates, where our DFT code's match a calculation with all the electrons."}, "notes": ["A Bader charge is not an oxidation state: in a salt it's usually smaller, and in an alloy it also counts how the atoms share the space.", "Our own script averages the atoms' charges, and gives any maximum of the density on a bond between two like atoms of a non-metal or metalloid to those atoms.", "The remaining notes are on the crystal's structure and ground state.", "r²SCAN can choose the wrong magnetic order, or give one to a crystal that really has none."], "caution": "The crystal's structure or ground state is in some doubt; see the notes after the results.", "values": {"mean_charges_e": {"Rb": 0.87, "K": 0.89, "Ru": 2.08, "O": -0.96}, "mean_basin_volumes_Å3": {"Rb": 24.6, "K": 22.0, "Ru": 12.8, "O": 19.4}}, "structure": {"cell": {"a": 6.15, "c": 8.33}, "sites": [["Rb", "1a", 0, 0, 0], ["K", "1b", 0, 0, 0.5], ["K", "2d", "1/3", "2/3", 0.1804], ["Ru", "2d", "1/3", "2/3", 0.6891], ["O", "2d", "1/3", "2/3", 0.4795], ["O", "6i", 0.1793, 0.8207, 0.7707]], "relaxed_in": "r²SCAN", "starting_structure": "a calculated one from the Alexandria database"}, "ground_state": {"method": "r²SCAN", "program": "our DFT code", "energy_above_hull_meV_per_atom": 67, "magnetic_order": "antiferromagnetic"}, "notes_on_the_results": {"notes": ["The remaining notes are on the crystal's structure and ground state.", "Without a U, the gap in r²SCAN of a compound with moments on an open d shell can be several times too narrow.", "The ground state leaves out spin–orbit coupling, which is strong on Ru, and can change or remove the moments, and with them the order and any gap."]}, "run_times": {"this_property": ["Our DFT code, r²SCAN single point with Bader charges (28 atoms, 72 k-points, spin-polarised): 57 s on 16 vCPUs (Intel Xeon)."]}}